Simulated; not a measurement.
{"formula": "Ba3MgNb2O9", "space_group": "P-3m1", "property": "the electronic and static permittivities, Born charges and optical vibrations at Γ", "method": {"name": "the dielectric response, starting from the crystal as relaxed in PBE0", "program": "our DFT code", "run_in": "PBE0", "by_quantity": ["birefringence: PBE0, of the electrons alone, at long wavelengths; in size", "refractive index: PBE0, of the electrons alone, at long wavelengths"], "in_general": "Perturbation theory gives the electronic permittivity and, except in most magnets, the Born charges. Where it can't take the ground state's functional, another stands in. Harmonic vibrations give the ions' part. Against measurements, r²SCAN's electronic permittivity was typically 5% off (HSE06's 2%), at worst 31% high or 66% low, and the top frequency 3%. Across 120 crystals, r²SCAN's static permittivity was typically 4% off below 20, and 21% above. Our DFT code gives the electrons' response and force constants. A repeat uses VASP. Our own scripts take slopes where runs give only forces or Berry phases, impose symmetry and sum rules, find the modes, and apply Gonze and Lee's formulas.", "caveats": ["Our DFT code calculated the response to a field and the vibrations at Γ by perturbation theory in PBE0, for the relaxed crystal. The force constants come from a coarser k-mesh than usual, and are corrected by the change that r²SCAN shows between the two. The field's k-mesh was a little too coarse. So the response is corrected by two thirds of the change that r²SCAN shows from that mesh to a converged one, since HSE06's electronic permittivity changed by about that share in our tests.", "Those differ slightly, which adds to the error of any difference between the runs, and can by itself fail a check."]}, "values": {"electronic_permittivity": 4.23, "static_permittivity": 41.4, "refractive_index": 2.056, "birefringence": 0.029, "lowest_optical_vibration_at_Γ_in_cm⁻¹": 98, "highest_vibration_at_Γ_without_the_longitudinal_shift_in_cm⁻¹": 807, "highest_vibration_at_Γ_with_the_longitudinal_shift_in_cm⁻¹": 811}, "structure": {"cell": {"a": 5.769, "c": 7.082}, "sites": [["Ba", "1a", 0, 0, 0], ["Ba", "2d", "1/3", "2/3", 0.3329], ["Mg", "1b", 0, 0, 0.5], ["Nb", "2d", "1/3", "2/3", 0.8214], ["O", "3e", 0.5, 0, 0], ["O", "6i", 0.1725, 0.8275, 0.6755]], "relaxed_in": "PBE0", "starting_structure": "a measured one from the Crystallography Open Database"}, "notes_on_the_results": {"notes": ["Our DFT code calculated the response to a field and the vibrations at Γ by perturbation theory in PBE0, for the relaxed crystal. The force constants come from a coarser k-mesh than usual, and are corrected by the change that r²SCAN shows between the two. The field's k-mesh was a little too coarse. So the response is corrected by two thirds of the change that r²SCAN shows from that mesh to a converged one, since HSE06's electronic permittivity changed by about that share in our tests. Uncorrected, its mean is 4.20.", "Electronic permittivity ε∞, with the ions held: 4.27 in the plane of a and b and 4.15 along c, with a mean of 4.23. Well below the gap and above the vibrations, the mean gives a refractive index of 2.056, and the birefringence is 0.029, with the lower index for a field along c.", "Born charges in e, as means over directions: Ba1 +2.72 (principal values +2.07, +3.05 and +3.05), Ba2 +2.77, Mg +2.84, Nb +6.51, O1 −2.92 (principal values −5.07, −1.87 and −1.82), O2 −2.56 (principal values −3.70, −2.00 and −1.99).", "Static permittivity, with the ions free and the cell held: 48.2 in the plane of a and b and 27.7 along c, with a mean of 41.4. Of the 37.2 that the ions add to the mean, 14.5 comes from the vibration at 134 cm⁻¹ (kinetic energy 49% O, 41% Ba and 10% Nb), 10.5 from that at 195 cm⁻¹ (56% O and 39% Nb) and 3.44 from that at 271 cm⁻¹ (50% Mg, 34% O and 14% Nb). The lowest vibration that adds 0.1 or more is at 98 cm⁻¹ (95% Ba), and adds 0.75. The polar vibrations' mean frequency, weighted by what each adds and taken over inverse squares, is 158 cm⁻¹.", "Optical vibrations at Γ, without the longitudinal shift, run from 98 to 807 cm⁻¹, and number 42. The lowest one's kinetic energy is 95% Ba, and the highest one's 99% O. With the field that a long polar wave brings, the highest frequency in any direction is 811 cm⁻¹."]}, "run_times": {"this_calculation": ["Our DFT code, PBE0 DFPT Γ-point phonons with their ground state (15 atoms, 18 k-points): 7.4 min on 16 vCPUs (AMD EPYC).", "Our DFT code, r²SCAN DFPT Γ-point phonons with their ground state (15 atoms, 18 k-points): 28 s on 4 vCPUs (Intel Xeon).", "Our DFT code, r²SCAN DFPT Γ-point phonons with their ground state (15 atoms, 4×4×4 k-mesh): 34 s on 16 vCPUs (Intel Xeon).", "Our DFT code, PBE0 single point (15 atoms, 18 k-points): 7 s on 16 vCPUs (AMD EPYC).", "Our DFT code, PBE0 DFPT permittivity and Born charges with their ground state (15 atoms, 18 k-points): 2.5 min on 16 vCPUs (AMD EPYC).", "Our DFT code, r²SCAN DFPT permittivity and Born charges with their ground state (15 atoms, 18 k-points): 41 s on 4 vCPUs (Intel Xeon).", "Our DFT code, r²SCAN DFPT permittivity and Born charges with their ground state (15 atoms, 4×4×4 k-mesh, 4×4×4 k-mesh for the density and further k-points of its own for the field's response): 9 s on 16 vCPUs (AMD EPYC).", "Together these used 2.9 vCPU-hours."]}}